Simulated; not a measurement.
{"formula": "ZrSnTe4", "space_group": "Cmc2_1", "property": "Mössbauer parameters", "of": {"nucleus": "119Sn"}, "method": {"name": "r²SCAN+rVV10", "program": "dft", "known_error": "In our tests its isomer shifts missed 27 measured ones by 0.12 mm/s on average, and its splittings were typically a quarter off, and too large for tin(II)."}, "notes": ["The parameters are for atoms at rest. Velocities are for the γ ray of 23.87 keV. The splitting has the sign of eQVzz, for the excited level's tabulated quadrupole moment Q of −132 mb (Stone, IAEA, INDC(NDS)-0833, 2021).", "The isomer shift is against CaSnO₃ or SnO₂, from the density at the nucleus by a straight line that is fitted to the measured shifts of 27 sites. How well it ranks similar crystals hasn't been tested.", "Spin–orbit coupling is left out, which can move the gradients at and beside Sn and Te. In our tests it moved some heavy elements' by next to nothing, and Bi's in Bi₂Se₃ by over half."], "caution": "The crystal's structure or ground state is in some doubt; see the notes after the results.", "structure": {"cell": {"a": 4.075, "b": 16.439, "c": 11.46}, "sites": [["Zr", "4a", 0, 0.1497, 0], ["Sn", "4a", 0, 0.2754, 0.1899], ["Te", "4a", 0, 0.1099, 0.7364], ["Te", "4a", 0, 0.2256, 0.4306], ["Te", "4a", 0, 0.4, 0.6811], ["Te", "4a", 0, 0.4821, 0.4737]], "relaxed_in": "r²SCAN+rVV10", "starting_structure": "a calculated one, made by putting other elements into a structure from the Materials Project or the Crystallography Open Database and relaxing it with the learned potential PET-OMat"}, "values": {"sites": {"Sn": {"isomer_shift_mm_per_s": 2.49, "quadrupole_splitting_mm_per_s": 1.65, "Vzz_1e21_V_per_m2": -19.6, "asymmetry": 0.32, "Vzz_axis": "towards a neighbouring Zr"}}}, "ground_state": {"method": "r²SCAN+rVV10", "program": "dft", "energy_above_hull_meV_per_atom": 5, "magnetic_order": "none"}, "notes_on_the_results": {"notes": ["By Löwdin's projections, Sn's valence shell holds 1.58 s and 2.27 p electrons, of which the p orbital along the axis of Vzz holds 0.90 electrons, and the two across it 0.68 each on average. These counts move charge from anions to cations, so they compare only between sites with like neighbours, and to about 0.03 electron. In our tests such counts followed large changes of a gradient, but not always those of about 10%. In a few test crystals an s electron was worth about +3.6 mm/s of shift, and a p electron −0.4.", "The remaining notes are on the crystal's structure and ground state.", "In r²SCAN+rVV10, a gap as narrow as this crystal's is often half the real one, or less."]}, "run_times": {"this_property": ["r²SCAN+rVV10 single point with electric field gradients (12 atoms, 120 k-points): 40 s on 4 vCPUs (AMD EPYC).", "r²SCAN+rVV10 single point (12 atoms, 120 k-points): 59 s on 4 vCPUs (AMD EPYC).", "Together these used 6.6 vCPU-minutes."]}}